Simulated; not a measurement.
{"formula": "NiIrGe2", "space_group": "P2_1/m", "property": "Mössbauer parameters", "of": {"nucleus": "193Ir"}, "method": {"name": "r²SCAN", "program": "dft", "known_error": "These runs use's own PAW data, which differ from the ground state's."}, "notes": ["Spin–orbit coupling is left out, which can move the gradients at and beside Ir. In our tests it moved some heavy elements' by next to nothing, and Bi's in Bi₂Se₃ by over half."], "caution": "The crystal's structure or ground state is in some doubt; see the notes after the results.", "structure": {"cell": {"a": 5.283, "b": 3.599, "c": 6.16, "beta": 90.11}, "sites": [["Ni", "2e", 0.0054, 0.25, 0.2109], ["Ir", "2e", 0.5004, 0.25, 0.2971], ["Ge", "2e", 0.1885, 0.25, 0.5898], ["Ge", "2e", 0.6993, 0.25, 0.922]], "relaxed_in": "r²SCAN", "starting_structure": "a calculated one from the Open Quantum Materials Database"}, "values": {"sites": {"Ir": {"isomer_shift_mm_per_s": -0.32, "quadrupole_splitting_mm_per_s": 2.55, "Vzz_1e21_V_per_m2": 16.4, "asymmetry": 0.26, "Vzz_axis": "along b"}}}, "ground_state": {"method": "r²SCAN", "program": "dft", "energy_above_hull_meV_per_atom": 15, "magnetic_order": "none"}, "notes_on_the_results": {"notes": ["The parameters are for atoms at rest. Velocities are for the γ ray of 73 keV. The splitting has the sign of eQVzz, for the ground level's tabulated quadrupole moment Q of +751 mb (Stone, IAEA, INDC(NDS)-0833, 2021).", "By Löwdin's projections in the DFT code, Ir's d orbitals hold 8.10 electrons, and dxy + dx²−y² − (dxz + dyz)/2 − dz² is −0.08, with z along the axis of Vzz. These counts move charge from anions to cations, so they compare only between sites with like neighbours, and to about 0.03 electron. A positive imbalance makes Vzz more positive, but uneven p orbitals, which aren't counted, often outweigh it.", "The isomer shift is against Ir metal, from the density at the nucleus by a straight line that is fitted to the measured shifts of 7 sites. So few sites make the known error itself unsure, and five of them are complex ions, which we calculated in salts of our own choice.", "The remaining notes are on the crystal's structure and ground state.", "The crystal lies 15 meV per atom above another structure of this formula, one from OQMD in space group Pmn2_1."]}, "run_times": {"this_property": ["r²SCAN single point with electric field gradients (8 atoms, 3,366 k-points): 31 s on 16 vCPUs (Intel Xeon).", "r²SCAN single point with electric field gradients on a coarser k-mesh as a check (8 atoms, 1,512 k-points): 1.9 min on 4 vCPUs (Intel Xeon).", "r²SCAN single point (8 atoms, 720 k-points): 20 s on 16 vCPUs (AMD EPYC).", "Together these used 21 vCPU-minutes."]}}